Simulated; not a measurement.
{"formula": "Mg2CrPd5", "space_group": "Pbam", "property": "magnetic ground state among collinear orders", "method": {"name": "r²SCAN", "program": "dft", "known_error": "On metals of V to Ni other than oxides and halides in our tests, it told rightly whether a magnet has a net moment or is an antiferromagnet in 82 of 96, made strong magnets' net moments 14% too large on average, and gave moments to 13 of 22 that have no magnetic order. Its competing phases and elements may have used any of our builds. Put on one zero, their energies agreed within 0.13 meV per atom in nine of ten, but about one magnetic run in fifty ended in another state."}, "notes": ["The moments are spins alone, and a site's is that within a sphere whose radius is about 0.4 of its atom's shortest bond.", "A label such as Pd1 counts that element's sites, in the structure's order.", "r²SCAN puts the magnetic metals Cr, Fe and Co too low in energy beside many of their compounds, so one that has been made can seem unstable, most of all where that element is among its competing phases.", "Plain r²SCAN's moments in the antiferromagnetic metals that we tested were about right where the measured ones are large, but 1 to 2 μB too high where those are about 2 μB or less. Plain r²SCAN also gives moments, small or large, to many metals that have no magnetic order."], "caution": "Some of these results are doubtful; see the notes after them.", "values": {"magnetic_order": "antiferromagnetic", "kind_of_order_is_decided_in_this_method": true, "net_moment_μB_per_formula_unit": 0.0, "site_moments_μB": {"Cr": [3.35, -3.35], "Pd1": [0.04, -0.04]}, "list_of_orders": [{"order": "the ground state's order (spins opposed in all of the Cr–Cr pairs at 4.14 Å, none at 5.46 Å and half at 6.03 Å)", "energy_meV_per_magnetic_atom": -17.5}, {"order": "spins opposed in all of the Cr–Cr pairs at 4.14 Å, none at 5.46 Å and none at 6.03 Å", "energy_meV_per_magnetic_atom": -14.8}, {"order": "spins opposed in all of the Cr–Cr pairs at 4.14 Å, none at 5.46 Å and all at 6.03 Å", "energy_meV_per_magnetic_atom": -9.9}, {"order": "spins opposed in none of the Cr–Cr pairs at 4.14 Å, none at 5.46 Å and half at 6.03 Å", "energy_meV_per_magnetic_atom": -1.1}, {"order": "parallel spins", "energy_meV_per_magnetic_atom": 0}]}, "structure": {"cell": {"a": 5.452, "b": 10.738, "c": 4.161}, "sites": [["Mg", "4g", 0.1834, 0.3634, 0], ["Cr", "2b", 0, 0, 0.5], ["Pd", "2d", 0, 0.5, 0.5], ["Pd", "4g", 0.1918, 0.1117, 0], ["Pd", "4h", 0.0756, 0.7565, 0.5]], "relaxed_in": "r²SCAN", "starting_structure": "a calculated one from the Alexandria database"}, "ground_state": {"method": "r²SCAN", "program": "dft", "energy_above_hull_meV_per_atom": 31}, "notes_on_the_results": {"notes": ["By their coarse meshes of k-points, the list's energies can be several meV off.", "Spins are opposed in all of the Cr–Cr pairs at 4.16 Å and in none at 5.45 Å. The spins form (011) layers 1.9 Å apart, two up and two down.", "This is the lowest state found from eight collinear starts. The list's distances and energies, per Cr, are from rougher runs with fewer k-points, on the structure relaxed from parallel spins. With the two compared states relaxed and with the full k-points, this state lies 21 meV per Cr below parallel spins. The list leaves out further states, from +6.5 up."]}}